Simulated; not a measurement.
{"material": "amorphous Zr₀.₈Hf₀.₂O₁.₄₅N₀.₃₆ on SiGe", "family": "amorphous insulators on silicon, germanium and other cubic channels", "design": {"channel": "SiGe", "host": "Zr", "guest": "Hf", "share": 0.2, "nitrogen": 0.2}, "what": "one cell of amorphous Zr₀.₈Hf₀.₂O₁.₄₅N₀.₃₆", "formula": "Hf7Zr28N12O52", "method": "Quenched from the melt with the learned potential PET-MAD, which also gave the vibrations, and relaxed with its cell in r²SCAN (our DFT code). The gap with vibrations is from one snapshot, so its difference from the gap at rest is noisy. A gap is at Γ. It passes over one filled level for every 20 anions, and up to as many empty ones that are spread over fewer than ten atoms. The optical permittivity is from r²SCAN in VASP.", "check_against_measurements": {"summary": "This method failed its check, against internal photoemission from one group on 12 channels and photoemission from seven groups on silicon. Between channels, a change in the insulator's conduction edge over the channel's valence edge was 0.68 eV off (root mean square), where 0.5 was allowed and predicting no change gives 0.70. A change of insulator was 0.69 eV off for electrons, against 0.64, and 0.87 for holes, against 0.92. Without silica, both were about twice as far off as predicting no change. Against internal photoemission, the conduction edges of insulators other than silica lay 0.5 eV too low on silicon, on average, and 0.5 eV too high on germanium. Barriers for holes were 0.7 eV too high on average, and Al₂O₃'s and HfO₂'s on silicon 0.9 to 2.3 eV too high. Nine of the alloy channels weren't compared, SiGe among them. The channel's gap, which the barrier for electrons subtracts, is unchecked, as are the density, the permittivity and the bonds.", "properties": {}}, "caveats": ["By our own rule, a cell is partly crystallised if its cations' strongest Bragg peak is over half a perfect crystal's. Glassy ones have 0.15 to 0.4 of it, and some lie between.", "The hybrid's gaps of these glasses can miss those of real films by about 2 eV either way. Silica's is 9.9 eV against a measured 8.9 (Afanas'ev and Stesmans, 2000)."], "quench_ps": 13.8, "partly_crystallised": false, "density_g_cm3": 6.074, "optical_permittivity_zz": 5.041, "gap_ev": {"r2scan": 3.372, "hse06": 4.235, "dielectric_dependent_pbe0": 4.561, "dielectric_dependent_pbe0_with_vibrations": 4.208}, "cations": {"Hf": {"anions_around": 5.714, "median_bond_angstrom": 2.1}, "Zr": {"anions_around": 6.107, "median_bond_angstrom": 2.133}}, "largest_force_left_ev_angstrom": 0.055, "structure_from_learned_potential": {"lattice_angstrom": [[10.998, 0.0, 0.0], [0.0, 10.998, 0.0], [0.0, 0.0, 10.998]], "sites_fractional": [["Zr", 0.7737, 0.3796, 0.0216], ["O", 0.1816, 0.6314, 0.5334], ["O", 0.6532, 0.5968, 0.3609], ["Hf", 0.3063, 0.7724, 0.1015], ["Hf", 0.8183, 0.3777, 0.5369], ["O", 0.5323, 0.6737, 0.8494], ["Zr", 0.0981, 0.9855, 0.7955], ["Zr", 0.1212, 0.9755, 0.2868], ["O", 0.2058, 0.3972, 0.6979], ["O", 0.7933, 0.0849, 0.1861], ["Zr", 0.6491, 0.7238, 0.9987], ["N", 0.2339, 0.8752, 0.6931], ["O", 0.2991, 0.6365, 0.7396], ["Zr", 0.0203, 0.39, 0.7881], ["O", 0.7497, 0.4964, 0.6699], ["O", 0.3212, 0.4177, 0.1578], ["O", 0.2153, 0.1464, 0.6187], ["Zr", 0.5075, 0.6876, 0.2925], ["O", 0.3658, 0.9524, 0.1504], ["O", 0.1117, 0.2677, 0.3912], ["Zr", 0.2676, 0.3311, 0.3265], ["Zr", 0.3211, 0.5097, 0.5963], ["O", 0.6104, 0.3157, 0.1491], ["N", 0.753, 0.0559, 0.8409], ["O", 0.8813, 0.2166, 0.0081], ["N", 0.1567, 0.4845, 0.305], ["N", 0.5442, 0.8618, 0.3403], ["O", 0.3068, 0.7091, 0.2806], ["Zr", 0.6294, 0.8611, 0.5175], ["O", 0.3855, 0.2033, 0.2468], ["Zr", 0.4037, 0.7897, 0.7709], ["O", 0.336, 0.8426, 0.9355], ["Hf", 0.8189, 0.1065, 0.6808], ["O", 0.0419, 0.8123, 0.376], ["Hf", 0.513, 0.2731, 0.5689], ["Zr", 0.7093, 0.2465, 0.2915], ["Zr", 0.3599, 0.035, 0.6512], ["Zr", 0.4407, 0.2936, 0.0859], ["O", 0.662, 0.5323, 0.9918], ["Zr", 0.9232, 0.9026, 0.5048], ["O", 0.5174, 0.1379, 0.0029], ["N", 0.494, 0.4576, 0.6623], ["Zr", 0.1541, 0.4903, 0.101], ["Zr", 0.0575, 0.1703, 0.5428], ["Zr", 0.1454, 0.6603, 0.3574], ["Zr", 0.3763, 0.0251, 0.9757], ["O", 0.7964, 0.8202, 0.3743], ["O", 0.3585, 0.3611, 0.4782], ["O", 0.2656, 0.9945, 0.3889], ["O", 0.9544, 0.7624, 0.6234], ["O", 0.0139, 0.0195, 0.9621], ["N", 0.9844, 0.618, 0.178], ["N", 0.4319, 0.2043, 0.7288], ["N", 0.9863, 0.0203, 0.651], ["O", 0.2849, 0.1957, 0.0074], ["O", 0.0483, 0.343, 0.1418], ["Zr", 0.7072, 0.9224, 0.228], ["Hf", 0.6079, 0.5455, 0.5325], ["O", 0.0565, 0.8007, 0.8571], ["O", 0.7969, 0.7195, 0.8819], ["Zr", 0.0093, 0.7616, 0.0468], ["O", 0.0884, 0.2038, 0.8298], ["N", 0.8948, 0.516, 0.4292], ["O", 0.0072, 0.5686, 0.7341], ["O", 0.4748, 0.697, 0.107], ["O", 0.4799, 0.981, 0.8165], ["O", 0.4576, 0.1056, 0.5008], ["O", 0.1151, 0.109, 0.1723], ["O", 0.0019, 0.0439, 0.4108], ["O", 0.2641, 0.0645, 0.8314], ["O", 0.6465, 0.3217, 0.8892], ["O", 0.1888, 0.6529, 0.0249], ["O", 0.4463, 0.6128, 0.4718], ["O", 0.6921, 0.7072, 0.5993], ["O", 0.8683, 0.26, 0.3982], ["O", 0.6557, 0.9102, 0.0503], ["O", 0.6689, 0.216, 0.6584], ["Zr", 0.5466, 0.476, 0.8454], ["Zr", 0.8342, 0.033, 0.0084], ["O", 0.6982, 0.7156, 0.179], ["N", 0.7556, 0.9833, 0.5549], ["O", 0.4069, 0.3906, 0.9194], ["N", 0.644, 0.36, 0.4553], ["Zr", 0.832, 0.6466, 0.2994], ["O", 0.8809, 0.87, 0.1126], ["Zr", 0.0727, 0.2031, 0.0235], ["Zr", 0.2738, 0.266, 0.8182], ["Zr", 0.9795, 0.3921, 0.3085], ["Hf", 0.8393, 0.6522, 0.7207], ["N", 0.9343, 0.2781, 0.6484], ["O", 0.1367, 0.8491, 0.1442], ["O", 0.1457, 0.3888, 0.9389], ["O", 0.4743, 0.8709, 0.616], ["Hf", 0.1308, 0.7189, 0.7003], ["O", 0.8178, 0.3919, 0.2038], ["O", 0.8953, 0.444, 0.9073], ["Zr", 0.4316, 0.0307, 0.3191], ["Zr", 0.5909, 0.1487, 0.8294], ["O", 0.6092, 0.0889, 0.3046]]}, "structure_after_r2scan": {"lattice_angstrom": [[11.024, -0.057, -0.063], [-0.057, 10.957, -0.232], [-0.063, -0.232, 10.878]], "sites_fractional": [["Zr", 0.7803, 0.3869, 0.0254], ["O", 0.1717, 0.6279, 0.5331], ["O", 0.6395, 0.5932, 0.3539], ["Hf", 0.3052, 0.7733, 0.0933], ["Hf", 0.8071, 0.373, 0.5459], ["O", 0.5332, 0.6679, 0.8407], ["Zr", 0.0984, 0.9853, 0.7991], ["Zr", 0.1206, 0.9896, 0.2848], ["O", 0.1976, 0.391, 0.6966], ["O", 0.7966, 0.0855, 0.1892], ["Zr", 0.6493, 0.7226, 0.9926], ["N", 0.2303, 0.8707, 0.6912], ["O", 0.2939, 0.6314, 0.7333], ["Zr", 0.0239, 0.3945, 0.794], ["O", 0.7313, 0.4953, 0.6787], ["O", 0.3163, 0.4103, 0.1617], ["O", 0.2217, 0.1441, 0.6243], ["Zr", 0.4967, 0.6828, 0.2865], ["O", 0.3697, 0.9517, 0.1455], ["O", 0.0996, 0.2837, 0.4142], ["Zr", 0.252, 0.3058, 0.3128], ["Zr", 0.3084, 0.4973, 0.5789], ["O", 0.6203, 0.3192, 0.1456], ["N", 0.7551, 0.0564, 0.841], ["O", 0.8826, 0.2209, 0.015], ["N", 0.162, 0.4802, 0.3155], ["N", 0.546, 0.8578, 0.3343], ["O", 0.3018, 0.7084, 0.2715], ["Zr", 0.6309, 0.8579, 0.5138], ["O", 0.4038, 0.2033, 0.2464], ["Zr", 0.4048, 0.7796, 0.7624], ["O", 0.3384, 0.8388, 0.9288], ["Hf", 0.8201, 0.1072, 0.6823], ["O", 0.0586, 0.8283, 0.3789], ["Hf", 0.5063, 0.2664, 0.5654], ["Zr", 0.7011, 0.2451, 0.2918], ["Zr", 0.3602, 0.0239, 0.6499], ["Zr", 0.4446, 0.2996, 0.0847], ["O", 0.6666, 0.5342, 0.9857], ["Zr", 0.9294, 0.9019, 0.5026], ["O", 0.5221, 0.1393, 0.0015], ["N", 0.4809, 0.4536, 0.6525], ["Zr", 0.1511, 0.4947, 0.1117], ["Zr", 0.0626, 0.1762, 0.5566], ["Zr", 0.144, 0.6653, 0.3563], ["Zr", 0.3811, 0.0246, 0.973], ["O", 0.8006, 0.8115, 0.3741], ["O", 0.3484, 0.3381, 0.4714], ["O", 0.2663, 0.0053, 0.3835], ["O", 0.9539, 0.7636, 0.6216], ["O", 0.0223, 0.0302, 0.9763], ["N", 0.9994, 0.6245, 0.1972], ["N", 0.4358, 0.2011, 0.7295], ["N", 0.9873, 0.0226, 0.6546], ["O", 0.2917, 0.1965, 0.0071], ["O", 0.0351, 0.3543, 0.1462], ["Zr", 0.7148, 0.9166, 0.2294], ["Hf", 0.596, 0.5408, 0.5257], ["O", 0.0549, 0.8047, 0.8626], ["O", 0.7956, 0.7234, 0.8751], ["Zr", 0.0108, 0.7607, 0.0486], ["O", 0.0891, 0.2012, 0.8311], ["N", 0.8812, 0.5187, 0.4469], ["O", 0.9981, 0.5666, 0.7329], ["O", 0.4718, 0.6948, 0.1003], ["O", 0.4807, 0.9765, 0.8113], ["O", 0.4619, 0.0907, 0.5021], ["O", 0.145, 0.149, 0.1984], ["O", 0.0031, 0.0529, 0.4145], ["O", 0.2674, 0.062, 0.8302], ["O", 0.6561, 0.3205, 0.8871], ["O", 0.1818, 0.6507, 0.0216], ["O", 0.4335, 0.602, 0.4624], ["O", 0.686, 0.7033, 0.5948], ["O", 0.8588, 0.2674, 0.3933], ["O", 0.6612, 0.9102, 0.05], ["O", 0.6708, 0.2162, 0.6517], ["Zr", 0.5553, 0.4704, 0.8342], ["Zr", 0.8365, 0.0352, 0.0114], ["O", 0.7052, 0.7143, 0.1717], ["N", 0.7584, 0.9808, 0.5529], ["O", 0.4163, 0.39, 0.9179], ["N", 0.6349, 0.3568, 0.4523], ["Zr", 0.8211, 0.6251, 0.2942], ["O", 0.8872, 0.8747, 0.1141], ["Zr", 0.0779, 0.211, 0.0293], ["Zr", 0.2759, 0.2634, 0.8158], ["Zr", 0.9786, 0.4017, 0.3233], ["Hf", 0.8341, 0.6545, 0.711], ["N", 0.93, 0.2809, 0.6558], ["O", 0.1399, 0.8608, 0.1379], ["O", 0.151, 0.3835, 0.9475], ["O", 0.4711, 0.859, 0.6085], ["Hf", 0.1279, 0.7134, 0.7013], ["O", 0.8155, 0.4361, 0.2106], ["O", 0.9103, 0.454, 0.9257], ["Zr", 0.4374, 0.0294, 0.3156], ["Zr", 0.5927, 0.148, 0.8282], ["O", 0.6156, 0.0839, 0.3091]]}, "run_times": ["r²SCAN and HSE06 on the channel's crystal in our DFT code (8 atoms): 40 s on 16 vCPUs (AMD EPYC).", "melt, quench and vibrations of the glass with PET-MAD, 6 runs (99 atoms): 748 to 872 s each on 4 vCPUs (Intel Xeon).", "r²SCAN relaxation of the glass in our DFT code, 6 runs (99 atoms): 153 to 551 s each on 16 vCPUs (AMD EPYC, Intel Xeon).", "levels of the glass in our DFT code, once with HSE06 and twice with dielectric-dependent PBE0, 6 runs (99 atoms): 243 to 441 s each on 16 vCPUs (AMD EPYC).", "melt and quench of the insulator on the channel with PET-MAD, 10 runs (218 atoms): 1,100 to 1,561 s each on 16 vCPUs (AMD EPYC).", "r²SCAN relaxation of the stack in our DFT code, 10 runs (218 atoms): 206 to 440 s each on 16 vCPUs (AMD EPYC, Intel Xeon)."]}